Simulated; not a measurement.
{"formula": "Cu2C5NH4SBr", "space_group": "Pc", "property": "dielectric response", "method": {"name": "r²SCAN perturbation theory, at 0 K", "program": "dft", "known_error": "In our tests against measurements, in r²SCAN, electronic permittivities under 5, in transition metals' compounds, were typically 10% off (4 crystals), and static ones under 20 were 4% off (85, mostly measured at room temperature), but no tested crystal was molecular or hydrogen-bonded."}, "notes": ["Harmonic stretches of bonds to H lie several per cent above the real ones.", "Our six compounds of Cu had electronic permittivities 15 to 38% too high.", "Any group that turns in the real crystal, and would add to the static permittivity, is held here in one orientation.", "The indices and the reflectance, at normal incidence, hold well below the gap and above the vibrations, and the polarisability is by Clausius and Mossotti's relation. A single permittivity is a mean over directions, and the single index and the reflectance follow from the mean electronic permittivity. The principal indices are listed lowest first, and the birefringence is their spread.", "Tensors have x along a and y in the plane of a and b, and a Born tensor is that of the atom at its site's listed position, with a row for each direction of the field. An element's sites are numbered in the structure's order.", "The listed frequencies are harmonic, at Γ and transverse, with each degenerate set given once. Stability away from Γ wasn't calculated.", "The static permittivity is for a cell that keeps its shape, so it leaves out any part from a piezoelectric strain.", "The remaining notes are on the crystal's structure and ground state.", "r²SCAN binds monovalent Cu in halides too weakly against divalent Cu and the metal, by 0.3 to 0.5 eV for each Cu atom in our tests against measurement. So it makes the real CuCl, CuBr and CuI unstable, and halides with less Cu too stable.", "r²SCAN puts Cu's and Ag's filled d levels too high, so such a compound's gap is typically 0.6 to 1.1 eV too narrow, and can close."], "caution": "Some of these results are doubtful; see the notes after them.", "structure": {"cell": {"a": 3.937, "b": 7.891, "c": 11.72, "beta": 94.22}, "sites": [["N", "2a", 0, 0.2384, 0], ["H", "2a", 0.173, 0.3768, 0.3935], ["H", "2a", 0.2015, 0.315, 0.8509], ["H", "2a", 0.7372, 0.4905, 0.2074], ["H", "2a", 0.7903, 0.1913, 0.1537], ["Cu", "2a", 0.0133, 0.0076, 0.4692], ["Cu", "2a", 0.4612, 0.1301, 0.6661], ["C", "2a", 0.084, 0.4689, 0.453], ["C", "2a", 0.1012, 0.3596, 0.9293], ["C", "2a", 0.8431, 0.4577, 0.1276], ["C", "2a", 0.8717, 0.2898, 0.0976], ["C", "2a", 0.9552, 0.417, 0.5552], ["S", "2a", 0.946, 0.2024, 0.5991], ["Br", "2a", 0.4595, 0.0547, 0.328]], "relaxed_in": "r²SCAN", "starting_structure": "a measured one from the Crystallography Open Database"}, "values": {"static_permittivity": 5.26, "electronic_permittivity": 4.32, "ionic_permittivity": 0.94, "refractive_index": 2.08, "principal_refractive_indices": [1.93, 2.048, 2.244], "birefringence": 0.314, "reflectance_below_the_gap": 0.123, "electronic_polarisability_Å3_per_formula_unit": 22.8, "static_permittivity_tensor": [[5.4, 0, 0.1], [0, 5.6, 0], [0.1, 0, 4.77]], "electronic_permittivity_tensor": [[3.94, 0, -0.23], [0, 5.04, 0], [-0.23, 0, 3.98]], "born_charges_e": [{"site": "N", "mean": -0.66, "tensor": [[-0.46, -0.03, 0.1], [0, -0.91, -0.07], [0.12, -0.12, -0.6]]}, {"site": "H1", "mean": 0.14, "tensor": [[0.14, -0.02, 0.02], [0, 0.19, -0.02], [0.04, -0.01, 0.1]]}, {"site": "H2", "mean": 0.08, "tensor": [[0.09, -0.01, 0.08], [-0.01, 0.09, 0.03], [0.09, -0.01, 0.06]]}, {"site": "H3", "mean": 0.1, "tensor": [[0.11, 0.02, 0.08], [-0.01, 0.13, -0.06], [0.11, -0.07, 0.06]]}, {"site": "H4", "mean": 0.15, "tensor": [[0.18, 0.03, -0.05], [0.05, 0.1, -0.09], [-0.02, 0, 0.17]]}, {"site": "Cu1", "mean": 0.77, "tensor": [[1.11, 0.05, -0.05], [-0.04, 0.35, -0.3], [0.01, -0.18, 0.84]]}, {"site": "Cu2", "mean": 0.61, "tensor": [[0.38, 0.11, 0.07], [0.04, 0.5, -0.33], [-0.02, -0.59, 0.97]]}, {"site": "C1", "mean": -0.47, "tensor": [[-0.04, -0.19, 0.07], [-0.27, -0.96, 0.58], [0.14, 0.56, -0.42]]}, {"site": "C2", "mean": 0.36, "tensor": [[0.1, -0.09, -0.07], [0.14, 0.74, -0.15], [-0.15, 0.41, 0.23]]}, {"site": "C3", "mean": -0.47, "tensor": [[-0.03, -0.21, -0.03], [-0.12, -1.35, 0], [-0.08, 0.12, -0.02]]}, {"site": "C4", "mean": 0.36, "tensor": [[0.07, 0.1, -0.03], [-0.24, 0.77, 0.49], [-0.06, -0.14, 0.23]]}, {"site": "C5", "mean": 0.53, "tensor": [[-0.4, -0.05, -0.07], [0.04, 1.85, -0.76], [-0.12, -0.49, 0.15]]}, {"site": "S", "mean": -0.37, "tensor": [[-0.04, -0.12, -0.18], [-0.03, -0.67, 0.75], [-0.07, 0.47, -0.39]]}, {"site": "Br", "mean": -1.15, "tensor": [[-1.21, 0.01, 0.05], [-0.03, -0.83, -0.24], [0.01, -0.3, -1.4]]}], "infrared_active_frequencies_cm-1": [35, 44, 44, 48, 66, 70, 80, 82, 82, 86, 88, 92, 94, 102, 108, 114, 134, 145, 150, 187, 191, 200, 207, 220, 224, 254, 255, 321, 321, 387, 388, 391, 393, 458, 458, 499, 503, 674, 674, 724, 724, 739, 739, 822, 831, 868, 878, 977, 978, 992, 992, 1032, 1033, 1077, 1081, 1107, 1109, 1113, 1115, 1236, 1238, 1293, 1293, 1344, 1345, 1443, 1444, 1497, 1499, 1553, 1554, 1610, 1611, 3140, 3140, 3174, 3174, 3176, 3176, 3186, 3186], "permittivity_that_each_adds": [0.0, 0.05, 0.0, 0.01, 0.06, 0.09, 0.0, 0.03, 0.0, 0.01, 0.19, 0.0, 0.12, 0.0, 0.0, 0.03, 0.1, 0.0, 0.0, 0.0, 0.07, 0.02, 0.01, 0.01, 0.01, 0.0, 0.0, 0.0, 0.01, 0.0, 0.0, 0.0, 0.0, 0.0, 0.0, 0.03, 0.0, 0.0, 0.0, 0.0, 0.01, 0.0, 0.0, 0.01, 0.0, 0.0, 0.0, 0.0, 0.0, 0.0, 0.0, 0.0, 0.0, 0.0, 0.0, 0.0, 0.0, 0.0, 0.0, 0.0, 0.0, 0.0, 0.0, 0.0, 0.0, 0.0, 0.0, 0.01, 0.0, 0.0, 0.0, 0.02, 0.0, 0.0, 0.0, 0.0, 0.0, 0.0, 0.0, 0.0, 0.0], "other_optical_frequencies_cm-1": [], "highest_polar_longitudinal_frequency_cm-1": 3186}, "ground_state": {"method": "r²SCAN", "program": "dft", "energy_above_hull_meV_per_atom": 233, "magnetic_order": "none"}, "notes_on_the_results": {"notes": ["The k-mesh may be coarse for the vibrations. It wasn't refined further, since a small error in their forces would change the static permittivity by under 4%.", "Of the 0.94 that the ions add to the mean permittivity, 0.19 comes from the vibration at 88 cm⁻¹ (kinetic energy 52% Cu and 35% Br), 0.12 from that at 94 cm⁻¹ (34% Br, 26% C and 26% Cu) and 0.10 from that at 134 cm⁻¹ (71% Cu and 24% Br). The polar vibrations' mean frequency, weighted by what each adds and taken over inverse squares, is 88 cm⁻¹.", "The lowest optical vibration's kinetic energy is 56% Cu, 22% Br and 13% C, and the highest one's 91% H."]}, "run_times": {"this_property": ["r²SCAN DFPT Γ-point phonons, permittivity and Born charges with their ground state (28 atoms, 48 k-points, further k-points of its own for the field's response): 3.0 min on 16 vCPUs (Intel Xeon)."]}}